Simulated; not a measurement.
{"formula": "C14H12Br2O6Zn", "space_group": "C2/c", "property": "effective masses", "method": {"name": "r²SCAN+rVV10 without spin–orbit coupling or phonons, as the bare bands' conductivity masses, averaged over each edge's carriers at 300 K", "program": "The DFT code and BoltzTraP2 26.3.1"}, "notes": ["A carrier's mass is the harmonic mean over directions.", "The distance to the next band is the least at one k-point, among the states within 0.1 eV of the edge.", "Values are capped at 50 mₑ. A heavier mass is only rough, and the interpolation's noise can make it far too light.", "Coordinates of k are in the reciprocal axes of the conventional cell.", "The remaining notes are on the crystal's structure and ground state.", "In a crystal of molecules, the gap in r²SCAN+rVV10 was typically 35 to 45% narrower than by G₀W₀ in our tests."], "structure": {"cell": {"a": 26.244, "b": 4.995, "c": 11.915, "beta": 104.89}, "sites": [["Zn", "4e", 0, 0.0543, 0.25], ["H", "8f", 0.0322, 0.2284, 0.5854], ["H", "8f", 0.0442, 0.389, 0.707], ["H", "8f", 0.0617, 0.3544, 0.0878], ["H", "8f", 0.1265, 0.0265, 0.1926], ["H", "8f", 0.1476, 0.4414, 0.8288], ["H", "8f", 0.2118, 0.1001, 0.9301], ["C", "8f", 0.0628, 0.3691, 0.3959], ["C", "8f", 0.0956, 0.3072, 0.0559], ["C", "8f", 0.1013, 0.426, 0.9541], ["C", "8f", 0.1315, 0.1187, 0.1138], ["C", "8f", 0.143, 0.3493, 0.9081], ["C", "8f", 0.1729, 0.0478, 0.0673], ["C", "8f", 0.1791, 0.159, 0.9646], ["O", "8f", 0.0306, 0.2215, 0.6676], ["O", "8f", 0.0332, 0.2497, 0.4468], ["O", "8f", 0.0598, 0.3175, 0.2885], ["Br", "8f", 0.2213, 0.2123, 0.6484]], "relaxed_in": "r²SCAN+rVV10", "starting_structure": "a measured one from the Crystallography Open Database"}, "values": {"electron_mass_mₑ": 3.9, "electron_masses_by_direction_mₑ": {"along b": 1.6, "along a": 6.8, "normal to the ab plane": "over 50"}, "electron_density_of_states_mass_mₑ": 6.2, "effective_density_of_conduction_states_at_300_K_per_cm3": 3.8e+20, "conduction_bottom_at": "zone-boundary point k = (0.5, 0.5, −0.5)", "distance_to_the_next_conduction_band_eV": 0.0, "hole_mass_mₑ": 6.1, "hole_masses_by_direction_mₑ": {"along b": 2.1, "at 28° from [101]": "over 50", "at 14° from [10−1]": "over 50"}, "hole_density_of_states_mass_mₑ": 14, "effective_density_of_valence_states_at_300_K_per_cm3": 1.4e+21, "valence_top_at": "near k = (1, 0.45, 0)", "distance_to_the_next_valence_band_eV": 0.0}, "ground_state": {"method": "r²SCAN+rVV10", "program": "dft", "energy_above_hull_meV_per_atom": 201, "magnetic_order": "none"}, "notes_on_the_results": {"notes": ["Electrons, whose edge lies at the zone-boundary point k = (0.5, 0.5, −0.5): 1.62 mₑ along b, 6.80 along a and 150 normal to the ab plane, with a harmonic mean of 3.89. Their density-of-states mass, with all bands and valleys, is 6.16 mₑ. At the edge's own wavevector, the next band lies 0.06 eV higher. Among the states within 0.1 eV of the edge, that vertical distance falls to zero.", "The valence band comes within 0.02 eV of its top at the zone-boundary point k = (0.5, 0.5, −0.5) too.", "Holes, whose edge lies at a point near k = (1, 0.45, 0): 2.06 mₑ along b, 240 at 28° from [101] and 530 at 14° from [10−1], with a harmonic mean of 6.10. Their band comes within 0.02 eV of that edge at the zone-boundary point k = (0.5, 0.5, −0.5), where the gap counts as direct. Their density-of-states mass, with all bands and valleys, is 14.4 mₑ. At the edge's own wavevector, the next band lies 0.01 eV lower. Among the states within 0.1 eV of the edge, that vertical distance falls to zero."], "on_the_method": {"known_error": "We have no test on crystals of molecules or on bands as narrow as its electrons' and holes', whose masses depend strongly on the functional, and whose real carriers often hop as small polarons."}}, "run_times": {"this_property": ["r²SCAN+rVV10 single point with band energies, 6 runs (70 atoms, 15 k-points): from 11 s (bands at 1 k-point) to 2.9 min (bands at 320 k-points) on 16 vCPUs (Intel Xeon), summing to 7.2 min.", "BoltzTraP2, band interpolation and Boltzmann transport (70 atoms, 8 bands, 235 irreducible k-points): 4 s on 4 vCPUs (AMD EPYC).", "Together these used 1.9 vCPU-hours."]}}